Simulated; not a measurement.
{"material": "amorphous C₇₈H₂₂ at 1.914 g/cm³", "family": "covalent amorphous films", "design": {"base": "C", "second": "H", "second_percent": 22, "third": null, "third_percent": 0, "fourth": null, "fourth_percent": 0, "packing": 64}, "nominal_atomic_percent": {"C": 78.0, "H": 22.0}, "method": "One cell of this glass, which learned potentials quenched from the melt and DFT then relaxed. One cell's values scatter about the glass's. Springs hindered gas molecules from forming while it was hot, and where there is Si they also hinder any O from bonding to C or H. The density is an input. So fast a quench leaves far more dangling bonds than a real film has, and the composition may really crystallise or unmix. VASP then calculated the cells in r²SCAN+rVV10 at one k-point, without spin. A cell counts as relaxed if no force is over 0.15 eV/Å. A learned potential proposes how the ions follow a strain or a field, and directions in which it slides are pinned. That can leave one cell's modulus a fifth too high. The moduli are Voigt's averages, an upper bound. Neighbours are counted within 0.4 Å of the sum of their covalent radii but not across four-membered rings, and their means are over the atoms other than hydrogen. The mean bond length averages each kind of bond's median, and leaves out bonds to hydrogen. The formation energy is from the elements' crystals and molecules, whose runs had their own cutoff and k-meshes, with no correction. The electrons' responses are plain r²SCAN's. The spectrum is of independent electrons on a finer mesh, with the empty bands raised by HSE06's shift. The index is at 633 nm, from ε∞ in a finite field, with that spectrum's dispersion. A defect's absorption can pull a cell's index below √ε∞.", "check_against_measurements": {"summary": "Against measurements on deposited films, at their measured densities, this method's mean error, and its root-mean-square error in a change, were: Young's modulus 15% high and 31% (9 cases, and 4 with no value); index 31% high and 76% (10 cases, and 7 with no value); dielectric constant κ 4% low and 23% (13 cases, and 1 with no value). Over amorphous materials of all sorts, they were 1% high and 2% for 50 bond lengths, and 1% high and 13% for 53 coordination numbers. The index did no better than predicting no change. No formation energy or thermal conductivity was compared.", "properties": {"Young's modulus": {"bar": "missed, with an error in a change of 31%, against a bar of 22% and 143% for predicting no change", "least_change_taken_as_resolved": "37%"}, "dielectric constant κ": {"bar": "missed, with an error in a change of 23%, against a bar of 15% and 40% for predicting no change", "least_change_taken_as_resolved": "27%"}, "mean bond length": {"bar": "missed, with an error in a change of 2.7% among films, against a bar of 2% and 22% for predicting no change", "least_change_taken_as_resolved": "4%"}, "mean coordination number": {"bar": "missed, with an error in a change of 13% (15% among films), against a bar of 10% and 69% for predicting no change", "least_change_taken_as_resolved": "17%"}}, "failed": {"refractive index": "an error in a change of 76%, against a bar of 3.5% and 18% for predicting no change"}}, "atoms_in_the_cell": {"C": 92, "H": 26}, "density_g_per_cm3": 1.914, "youngs_modulus_gpa": 188.14, "mean_coordination": 3.13, "mean_bond_length_angstrom": 1.446, "formation_energy_ev_per_atom": 0.353, "pressure_gpa": -3.615, "bulk_modulus_gpa": 122.573, "shear_modulus_gpa": 75.608, "hse06_gap_between_levels_at_gamma_ev": 0.267, "failures": ["It gave no response to a field. Its gap in r²SCAN is under 0.25 eV, which is too narrow for a finite field."], "structure_from_the_learned_potential": {"cubic_cell_side_angstrom": 9.938, "positions_angstrom": {"C": [[4.371, 0.106, 1.385], [3.732, 1.668, 6.907], [2.236, 7.94, 7.751], [6.823, 0.417, 3.7], [8.598, 9.794, 7.914], [6.358, 5.97, 4.458], [3.142, 7.981, 1.955], [8.465, 0.233, 9.325], [9.097, 7.767, 4.348], [0.169, 8.362, 6.55], [8.476, 5.347, 1.519], [9.751, 0.738, 9.862], [4.627, 2.194, 5.89], [5.917, 4.537, 4.722], [7.986, 0.711, 4.31], [7.225, 9.831, 0.025], [3.499, 5.877, 5.861], [1.03, 0.836, 9.259], [3.61, 7.872, 8.132], [3.885, 3.177, 0.92], [9.284, 8.816, 5.445], [2.52, 4.823, 3.609], [1.183, 4.356, 7.496], [6.63, 0.753, 2.26], [8.419, 9.936, 5.552], [1.511, 7.649, 6.61], [3.864, 8.312, 9.537], [7.48, 4.437, 7.952], [0.794, 3.602, 6.271], [3.65, 0.659, 8.999], [0.035, 4.402, 8.269], [7.424, 4.847, 9.311], [3.78, 4.251, 0.033], [1.102, 5.303, 1.685], [4.444, 1.082, 7.99], [9.69, 5.027, 2.276], [2.625, 7.552, 4.313], [5.835, 6.912, 5.327], [4.97, 4.618, 7.747], [8.866, 1.791, 3.823], [4.98, 4.624, 9.189], [5.25, 1.22, 1.765], [8.209, 8.501, 2.069], [7.974, 0.489, 6.82], [2.485, 4.68, 9.475], [9.202, 3.727, 6.251], [1.128, 2.07, 6.57], [0.783, 3.117, 3.342], [2.155, 6.764, 5.537], [2.988, 2.431, 4.002], [6.003, 0.019, 9.253], [6.153, 4.977, 9.916], [4.121, 2.839, 4.731], [9.921, 4.742, 9.589], [8.606, 4.988, 0.176], [2.23, 1.013, 8.644], [1.247, 4.905, 0.341], [3.233, 7.61, 0.584], [2.596, 7.12, 2.956], [9.524, 8.741, 7.777], [3.012, 8.86, 4.589], [6.683, 3.66, 5.71], [8.805, 4.128, 7.476], [8.414, 3.238, 3.772], [2.12, 3.433, 3.497], [5.074, 2.527, 1.401], [4.677, 7.612, 7.283], [6.056, 2.28, 6.141], [0.284, 1.789, 3.587], [6.079, 5.499, 1.301], [3.641, 4.901, 7.185], [4.509, 9.66, 9.864], [9.633, 7.799, 8.94], [2.097, 5.745, 2.69], [8.158, 3.828, 5.205], [4.679, 6.838, 6.121], [6.695, 1.267, 7.019], [3.368, 9.76, 3.629], [6.339, 4.349, 7.142], [7.979, 7.658, 3.327], [9.607, 3.98, 3.168], [2.378, 1.666, 7.269], [4.648, 4.167, 4.505], [1.262, 0.775, 3.549], [5.831, 0.769, 8.046], [2.455, 4.701, 8.022], [3.575, 5.087, 4.56], [2.589, 1.076, 3.756], [7.212, 5.737, 2.05], [7.063, 9.381, 1.476], [7.192, 6.481, 3.349], [3.663, 9.283, 2.298]], "H": [[7.483, 3.385, 3.219], [0.191, 8.193, 9.825], [9.706, 1.161, 0.933], [0.082, 7.674, 3.755], [5.963, 3.139, 1.481], [6.187, 8.728, 1.489], [1.299, 3.909, 5.371], [8.614, 7.534, 9.226], [5.645, 7.981, 7.603], [8.478, 7.82, 1.262], [2.742, 6.701, 0.277], [1.399, 6.04, 5.224], [0.21, 6.897, 8.641], [7.357, 1.527, 2.001], [9.089, 9.122, 2.244], [0.308, 1.729, 7.199], [2.777, 9.247, 5.572], [6.37, 7.859, 5.379], [0.977, 9.681, 3.405], [1.027, 1.522, 5.643], [1.689, 8.49, 8.492], [5.111, 5.739, 1.726], [6.113, 9.684, 4.167], [8.17, 4.908, 4.992], [9.069, 6.84, 4.925], [2.94, 2.718, 1.186]]}}, "structure_relaxed_by_dft": {"cubic_cell_side_angstrom": 9.938, "positions_angstrom": {"C": [[4.365, 0.109, 1.391], [3.727, 1.654, 6.898], [2.223, 7.917, 7.772], [6.81, 0.394, 3.707], [8.574, 9.756, 7.935], [6.371, 5.966, 4.469], [3.12, 7.988, 1.947], [8.461, 0.229, 9.356], [9.131, 7.766, 4.358], [0.167, 8.349, 6.575], [8.469, 5.354, 1.513], [9.736, 0.818, 9.838], [4.634, 2.185, 5.883], [5.921, 4.528, 4.712], [7.973, 0.69, 4.326], [7.232, 9.811, 0.044], [3.493, 5.851, 5.862], [1.034, 0.82, 9.27], [3.596, 7.897, 8.132], [3.892, 3.173, 0.879], [9.286, 8.81, 5.464], [2.515, 4.809, 3.585], [1.199, 4.344, 7.498], [6.629, 0.736, 2.269], [8.42, 9.927, 5.568], [1.496, 7.633, 6.617], [3.861, 8.319, 9.531], [7.488, 4.449, 7.946], [0.802, 3.604, 6.264], [3.647, 0.661, 9.007], [0.031, 4.399, 8.272], [7.425, 4.87, 9.296], [3.78, 4.249, 0.008], [1.081, 5.305, 1.666], [4.443, 1.096, 7.993], [9.677, 5.02, 2.263], [2.641, 7.506, 4.306], [5.819, 6.907, 5.31], [4.992, 4.596, 7.723], [8.858, 1.777, 3.838], [4.981, 4.65, 9.161], [5.26, 1.222, 1.753], [8.234, 8.503, 2.082], [7.97, 0.492, 6.843], [2.483, 4.715, 9.459], [9.217, 3.743, 6.239], [1.114, 2.074, 6.61], [0.782, 3.092, 3.32], [2.145, 6.735, 5.539], [2.99, 2.415, 4.008], [5.996, 0.026, 9.264], [6.143, 4.997, 9.899], [4.122, 2.839, 4.727], [9.915, 4.745, 9.584], [8.599, 5.014, 0.169], [2.235, 1.01, 8.658], [1.251, 4.918, 0.321], [3.213, 7.624, 0.575], [2.57, 7.114, 2.932], [9.508, 8.714, 7.813], [3.046, 8.817, 4.605], [6.683, 3.661, 5.701], [8.813, 4.146, 7.469], [8.409, 3.235, 3.772], [2.122, 3.412, 3.478], [5.097, 2.52, 1.353], [4.653, 7.663, 7.247], [6.058, 2.263, 6.124], [0.277, 1.766, 3.595], [6.063, 5.509, 1.29], [3.651, 4.841, 7.126], [4.513, 9.671, 9.867], [9.652, 7.797, 9.002], [2.073, 5.74, 2.672], [8.167, 3.832, 5.197], [4.656, 6.832, 6.133], [6.714, 1.274, 7.036], [3.377, 9.744, 3.656], [6.348, 4.339, 7.131], [8.013, 7.644, 3.341], [9.609, 3.963, 3.157], [2.375, 1.671, 7.282], [4.652, 4.17, 4.466], [1.252, 0.741, 3.612], [5.833, 0.791, 8.073], [2.464, 4.701, 7.998], [3.583, 5.109, 4.513], [2.578, 1.052, 3.813], [7.195, 5.74, 2.047], [7.065, 9.353, 1.488], [7.212, 6.477, 3.349], [3.66, 9.287, 2.308]], "H": [[7.475, 3.383, 3.213], [0.257, 8.187, 9.866], [9.655, 1.466, 0.785], [0.101, 7.715, 3.726], [5.987, 3.136, 1.453], [6.196, 8.684, 1.506], [1.326, 3.904, 5.374], [8.639, 7.544, 9.327], [5.614, 8.107, 7.513], [8.527, 7.824, 1.276], [2.737, 6.704, 0.271], [1.389, 6.006, 5.227], [0.206, 6.884, 8.688], [7.362, 1.508, 2.007], [9.101, 9.15, 2.257], [0.3, 1.779, 7.276], [2.817, 9.194, 5.598], [6.296, 7.889, 5.31], [0.966, 9.644, 3.473], [0.97, 1.504, 5.698], [1.679, 8.47, 8.516], [5.089, 5.768, 1.698], [6.105, 9.637, 4.158], [8.181, 4.916, 4.987], [9.14, 6.82, 4.911], [2.949, 2.73, 1.194]]}}, "run_times": ["melt and quenches on learned NEPs in LAMMPS, and an anneal on PET-MAD-S 1.6, 6 runs (118 to 119 atoms): 3,432 to 3,955 s each on 4 vCPUs (Intel Xeon).", "r²SCAN+rVV10 relaxation in VASP, 5 runs (118 to 119 atoms): 283 to 479 s each on 16 vCPUs (AMD EPYC, Intel Xeon).", "a step, with no result, 3 runs: 43 to 62 s each on 16 vCPUs (AMD EPYC, Intel Xeon).", "r²SCAN+rVV10 elastic constants in VASP, 5 runs (118 to 119 atoms): 611 to 867 s each on 16 vCPUs (AMD EPYC, Intel Xeon).", "HSE06 levels in VASP, 3 runs (118 atoms): 83 to 156 s each on 16 vCPUs (AMD EPYC, Intel Xeon).", "r²SCAN optical spectrum in VASP, 3 runs (118 atoms): 323 to 440 s each on 16 vCPUs (AMD EPYC, Intel Xeon)."]}